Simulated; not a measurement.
{"material": "amorphous SiO₂/largely crystalline HfO₂ with an oxide layer of 75% Ba and 25% Rb", "family": "dipole layers between amorphous silica and largely crystalline hafnia", "design": {"dopant": "Ba", "codopant": "Rb", "share": 25}, "added_cations_1e14_per_cm2": {"Ba": 5.44, "Rb": 1.81}, "method": "Learned potentials made this structure. NEP89 quenched the two films, and PET-MAD relaxed them, and then, with every mass set to 25 u, melted the middle of the stack at 5000 K, held it at 3200 K for 4.5 ps, cooled it to 1400 K in 9 ps and then to 100 K, and relaxed it. r²SCAN at 500 eV (PAW, Γ point, dipole correction) then relaxed it for up to 12 steps, towards 0.12 eV/Å. Atoms tagged 0 stayed where the potentials put them, and those tagged 2 moved as one body. The undoped stacks' and crystalline oxides' values were calculated beforehand in the DFT code, with the same PAW files. A threshold shift is the vacuum step of a blank, which is the same stack with a layer of HfO₂, less this stack's.", "check_against_measurements": "This method missed its check: for six elements, differences between mean shifts were 0.32 V off, where 0.25 was allowed and predicting no change gives 0.44. That supports a large change's direction, and not its size. The other quantities are unchecked. No measured shift was compared for Ba. No measured shift was compared for Rb.", "limits": "There is no silicon channel, gate metal or fixed charge, and the layer was put at the interface by hand. The potentials have no explicit long-range electrostatics. PET-MAD's energies favour large dipoles more than r²SCAN's do, so it probably exaggerates differences between layers. The slab's free faces can set its gap. The melt's height is fixed by an assumed volume for each oxide, which the added thickness mostly repeats.", "note": "This is one small glass. Its step scatters from glass to glass by 0.6 to 1.2 V, depending on the layer, so only the mean of many is a prediction. A state's shares are as the DFT code divides it among the atoms, and another division would give other shares.", "zero_of_the_shifts": "The blank only adds HfO₂ to HfO₂, which should shift nothing, yet its vacuum step lies 0.26 ± 0.05 V from that of the stack with no layer, for an unknown cause. So the zero of these shifts is unsure by about that much, and those from the blank were mostly more negative than the measured ones.", "threshold_shift_of_all_cells_V": {"mean": -1.419, "standard_error": 0.091, "cells": 123, "mean_from_the_stack_with_no_layer": -1.155}, "r2SCAN": {"vacuum_step_hafnia_less_silica_eV": 0.612, "slab_gap_eV": 3.221, "highest_filled_state_shares": {"Si": 0.0, "O": 0.94, "Hf": 0.04, "Rb": 0.0, "Ba": 0.02}, "lowest_empty_state_shares": {"Si": 0.2, "O": 0.7, "Hf": 0.0, "Rb": 0.02, "Ba": 0.08}, "threshold_shift_V": -2.121, "largest_force_left_eV_per_angstrom": 0.082, "dopants": {"Ba": {"effective_coordination_number": 4.89, "oxygen_bond_angstrom": 2.653, "share_of_its_oxygens_on_Si": 0.44, "share_of_its_oxygens_on_Hf": 0.56}, "Rb": {"effective_coordination_number": 5.63, "oxygen_bond_angstrom": 2.944, "share_of_its_oxygens_on_Si": 0.58, "share_of_its_oxygens_on_Hf": 0.42}}, "Si_O_Si_bridges": 45, "oxygens_on_one_Si": 6, "O_O_bonds": 0}, "structure_from_the_learned_potentials": {"cell_angstrom": [10.5, 10.5, 30.0], "elements": "Si O O O O O O Si O Si O O Si O Si Si O O O O O O O Si O Si Si Si O Si O O Si O Si O O O Si Si O O O O O O Si Si O O O O O O Si Si O O O O O Si Si O O O O Si O Si O Si O Hf Hf O Hf Hf Hf O O Hf Hf O O Hf Hf O Hf O O O O O O O Hf O Hf Hf O O O Hf O O O O O O Hf O O Hf O O O Hf O O O Hf O O O Hf O Hf O O O O O O O Hf Hf O Hf Hf O O O O Rb Ba O Ba O O Ba Rb O Ba Ba Ba O O O", "tags": "000101010101000101100110101010011100000101101001111000110010110010111110122221212221221211212122211112212211221111111222222112211121212112212111111111111111111", "positions_angstrom": [[4.192, 7.309, 6.423], [10.113, 2.678, 7.099], [5.676, 0.878, 5.301], [4.646, 4.414, 11.894], [7.445, 2.252, 6.807], [3.314, 8.765, 12.562], [2.158, 2.069, 6.578], [4.838, 8.47, 12.25], [2.629, 6.923, 6.196], [1.97, 2.551, 12.803], [1.363, 6.406, 8.524], [2.507, 5.14, 10.505], [7.486, 5.762, 8.758], [6.693, 7.176, 8.645], [5.198, 10.013, 6.12], [8.478, 0.302, 9.98], [8.448, 8.192, 6.557], [7.871, 5.386, 10.294], [5.436, 7.214, 13.128], [10.499, 6.681, 6.156], [5.989, 3.708, 5.434], [4.227, 3.274, 9.656], [1.336, 6.437, 14.097], [3.377, 1.341, 7.374], [5.255, 4.582, 14.269], [1.363, 6.176, 6.896], [8.375, 4.29, 13.697], [5.959, 2.256, 6.184], [5.72, 9.865, 12.604], [1.162, 3.162, 7.26], [6.44, 9.789, 7.142], [10.093, 6.056, 12.036], [1.328, 4.915, 9.432], [9.695, 10.484, 10.949], [8.837, 1.728, 7.404], [5.156, 6.067, 6.064], [8.263, 9.516, 8.96], [6.666, 4.734, 7.804], [5.213, 7.354, 9.261], [0.48, 5.388, 13.302], [4.788, 8.552, 5.517], [5.712, 2.112, 12.76], [4.897, 5.826, 9.724], [4.737, 2.256, 7.284], [7.198, 0.726, 10.965], [1.644, 3.34, 8.815], [6.424, 5.077, 6.21], [5.798, 0.778, 11.778], [8.834, 3.815, 12.136], [1.163, 1.264, 13.229], [2.372, 2.194, 11.218], [8.926, 6.031, 8.074], [8.643, 1.626, 9.012], [3.774, 10.405, 6.79], [4.795, 3.449, 13.178], [9.243, 4.994, 11.087], [4.245, 7.67, 8.021], [7.83, 5.786, 5.709], [5.07, 8.263, 10.594], [1.404, 4.589, 6.573], [9.775, 4.902, 14.345], [6.084, 6.074, 14.155], [8.938, 6.659, 6.564], [8.978, 0.225, 6.792], [1.183, 3.987, 12.818], [2.813, 1.052, 8.871], [10.354, 4.618, 9.982], [3.498, 1.916, 10.104], [4.542, 0.85, 10.748], [4.069, 4.686, 10.44], [6.399, 6.601, 15.61], [8.029, 9.513, 7.35], [4.183, 9.35, 21.122], [9.485, 1.463, 24.272], [4.237, 9.296, 23.171], [0.738, 7.857, 24.695], [5.986, 1.461, 24.272], [2.689, 5.473, 20.42], [9.485, 6.712, 24.271], [0.695, 9.774, 20.944], [2.487, 8.18, 22.878], [7.735, 9.299, 23.174], [2.487, 6.709, 24.268], [4.216, 4.281, 21.096], [0.733, 5.417, 24.638], [0.736, 4.046, 23.169], [9.268, 5.598, 20.579], [7.731, 5.419, 24.644], [3.169, 0.833, 17.634], [1.961, 1.625, 19.437], [7.737, 2.611, 24.698], [7.767, 9.404, 21.07], [5.986, 2.932, 22.883], [5.824, 8.888, 18.913], [7.737, 7.861, 24.699], [4.236, 7.858, 24.697], [7.735, 4.049, 23.172], [2.205, 7.23, 19.634], [5.912, 10.235, 20.351], [9.259, 0.18, 20.549], [0.784, 4.528, 20.96], [2.486, 2.929, 22.877], [4.234, 2.608, 24.697], [3.917, 8.088, 18.463], [7.731, 0.17, 24.647], [9.474, 0.21, 22.687], [8.327, 1.919, 17.501], [4.103, 9.697, 16.97], [0.739, 2.608, 24.696], [2.482, 0.205, 22.686], [2.655, 0.151, 20.586], [4.377, 0.835, 19.549], [4.594, 6.309, 19.493], [7.981, 2.873, 19.142], [3.997, 2.261, 16.704], [2.456, 9.534, 18.924], [9.456, 4.454, 18.925], [0.737, 9.296, 23.17], [9.485, 8.184, 22.883], [5.981, 0.209, 22.687], [0.733, 0.167, 24.64], [4.236, 4.047, 23.17], [2.483, 5.455, 22.685], [7.361, 1.163, 20.039], [3.326, 7.004, 16.965], [5.986, 6.71, 24.271], [5.98, 5.458, 22.685], [5.999, 5.182, 20.451], [9.771, 2.062, 20.096], [9.219, 10.497, 15.469], [4.237, 0.167, 24.642], [2.279, 4.487, 18.756], [5.987, 8.182, 22.883], [7.778, 4.089, 21.084], [9.474, 5.459, 22.686], [0.662, 8.446, 18.93], [0.746, 3.181, 19.177], [9.486, 2.934, 22.883], [2.486, 1.46, 24.27], [10.03, 0.84, 17.01], [4.236, 5.416, 24.641], [1.456, 0.263, 16.69], [7.487, 6.465, 20.108], [9.955, 7.304, 19.943], [8.985, 7.932, 14.316], [1.628, 9.897, 11.08], [0.176, 7.729, 17.185], [9.121, 1.19, 13.296], [0.424, 2.724, 17.301], [7.454, 5.604, 13.378], [7.826, 7.711, 17.953], [6.315, 0.988, 15.868], [6.342, 4.01, 18.862], [2.42, 8.739, 15.237], [4.644, 4.625, 17.05], [0.986, 5.419, 16.607], [3.368, 2.829, 13.607], [9.706, 10.023, 18.643], [7.824, 3.059, 14.466]]}, "structure_after_r2SCAN": {"cell_angstrom": [10.5, 10.5, 30.0], "elements": "Si O O O O O O Si O Si O O Si O Si Si O O O O O O O Si O Si Si Si O Si O O Si O Si O O O Si Si O O O O O O Si Si O O O O O O Si Si O O O O O Si Si O O O O Si O Si O Si O Hf Hf O Hf Hf Hf O O Hf Hf O O Hf Hf O Hf O O O O O O O Hf O Hf Hf O O O Hf O O O O O O Hf O O Hf O O O Hf O O O Hf O O O Hf O Hf O O O O O O O Hf Hf O Hf Hf O O O O Rb Ba O Ba O O Ba Rb O Ba Ba Ba O O O", "tags": "000101010101000101100110101010011100000101101001111000110010110010111110122221212221221211212122211112212211221111111222222112211121212112212111111111111111111", "positions_angstrom": [[4.192, 7.309, 6.423], [10.113, 2.678, 7.099], [5.676, 0.878, 5.301], [4.63, 4.399, 11.896], [7.445, 2.252, 6.807], [3.297, 8.637, 12.568], [2.158, 2.069, 6.578], [4.832, 8.399, 12.272], [2.629, 6.923, 6.196], [1.946, 2.435, 12.793], [1.363, 6.406, 8.524], [2.491, 5.125, 10.513], [7.486, 5.762, 8.758], [6.693, 7.176, 8.645], [5.198, 10.013, 6.12], [8.474, 0.303, 9.991], [8.448, 8.192, 6.557], [7.853, 5.371, 10.282], [5.434, 7.148, 13.145], [10.499, 6.681, 6.156], [5.989, 3.708, 5.434], [4.218, 3.253, 9.665], [1.282, 6.152, 14.161], [3.377, 1.341, 7.374], [5.175, 4.511, 14.289], [1.363, 6.176, 6.896], [8.257, 4.119, 13.637], [5.959, 2.256, 6.184], [5.676, 9.822, 12.601], [1.162, 3.162, 7.26], [6.44, 9.789, 7.142], [10.036, 5.928, 12.083], [1.311, 4.905, 9.444], [9.697, 10.504, 10.945], [8.837, 1.728, 7.404], [5.156, 6.067, 6.064], [8.263, 9.516, 8.96], [6.666, 4.734, 7.804], [5.213, 7.354, 9.261], [0.392, 5.182, 13.322], [4.788, 8.552, 5.517], [5.628, 2.063, 12.703], [4.869, 5.815, 9.696], [4.737, 2.256, 7.284], [7.179, 0.678, 10.958], [1.644, 3.34, 8.815], [6.424, 5.077, 6.21], [5.774, 0.722, 11.761], [8.734, 3.701, 12.061], [1.202, 1.106, 13.201], [2.383, 2.131, 11.214], [8.926, 6.031, 8.074], [8.643, 1.626, 9.012], [3.774, 10.405, 6.79], [4.75, 3.403, 13.165], [9.2, 4.916, 11.087], [4.245, 7.67, 8.021], [7.83, 5.786, 5.709], [5.087, 8.233, 10.606], [1.404, 4.589, 6.573], [9.674, 4.644, 14.318], [6.032, 5.978, 14.183], [8.938, 6.659, 6.564], [8.978, 0.225, 6.792], [1.068, 3.802, 12.755], [2.813, 1.052, 8.871], [10.327, 4.613, 9.963], [3.51, 1.88, 10.11], [4.549, 0.78, 10.691], [4.059, 4.673, 10.443], [6.358, 6.496, 15.633], [8.029, 9.513, 7.35], [3.872, 8.763, 21.107], [9.182, 0.847, 24.265], [3.934, 8.681, 23.164], [0.435, 7.242, 24.688], [5.683, 0.846, 24.266], [2.409, 4.895, 20.431], [9.182, 6.097, 24.264], [0.397, 9.176, 20.927], [2.184, 7.564, 22.872], [7.432, 8.684, 23.167], [2.183, 6.094, 24.261], [3.92, 3.681, 21.082], [0.43, 4.801, 24.631], [0.433, 3.43, 23.162], [8.972, 5.007, 20.588], [7.428, 4.803, 24.637], [2.961, 0.34, 17.689], [1.67, 1.066, 19.435], [7.434, 1.996, 24.691], [7.478, 8.817, 21.048], [5.683, 2.316, 22.876], [5.548, 8.329, 18.975], [7.434, 7.245, 24.692], [3.932, 7.242, 24.69], [7.431, 3.433, 23.165], [1.926, 6.648, 19.61], [5.624, 9.685, 20.405], [8.961, -0.388, 20.552], [0.499, 3.938, 20.946], [2.183, 2.314, 22.87], [3.931, 1.993, 24.69], [3.663, 7.545, 18.528], [7.428, -0.446, 24.64], [9.171, -0.406, 22.68], [8.04, 1.334, 17.499], [3.904, 9.211, 17.042], [0.435, 1.992, 24.689], [2.178, -0.41, 22.679], [2.354, -0.421, 20.591], [4.091, 0.292, 19.596], [4.314, 5.738, 19.515], [7.694, 2.303, 19.135], [3.802, 1.722, 16.68], [2.18, 8.978, 18.919], [9.161, 3.881, 18.923], [0.433, 8.68, 23.163], [9.182, 7.568, 22.876], [5.678, -0.407, 22.68], [0.43, -0.449, 24.632], [3.933, 3.431, 23.163], [2.179, 4.839, 22.678], [7.076, 0.602, 20.062], [3.133, 6.491, 16.982], [5.683, 6.094, 24.264], [5.677, 4.842, 22.678], [5.709, 4.585, 20.465], [9.496, 1.476, 20.054], [9.108, 10.169, 15.39], [3.933, -0.449, 24.635], [2.018, 3.919, 18.758], [5.684, 7.567, 22.876], [7.482, 3.478, 21.07], [9.17, 4.843, 22.679], [0.393, 7.89, 18.949], [0.467, 2.632, 19.186], [9.182, 2.318, 22.876], [2.183, 0.844, 24.263], [9.818, 0.345, 17.056], [3.932, 4.8, 24.634], [1.247, -0.243, 16.736], [7.197, 5.884, 20.188], [9.677, 6.686, 19.886], [8.982, 7.595, 14.656], [1.619, 9.867, 11.182], [-0.067, 7.237, 17.168], [9.129, 1.044, 13.383], [0.157, 2.224, 17.282], [7.376, 5.469, 13.382], [7.575, 7.21, 18.086], [6.096, 0.416, 15.81], [6.074, 3.467, 18.835], [2.335, 8.317, 15.28], [4.401, 4.098, 17.058], [0.774, 4.949, 16.671], [3.317, 2.798, 13.602], [9.423, 9.453, 18.641], [7.667, 2.888, 14.376]]}, "run_times": ["melt and quench of 2 cells with the learned potential PET-MAD, 64 runs (159 atoms): 1,761 to 6,635 s each on 4 vCPUs (AMD EPYC, Intel Xeon).", "r²SCAN relaxation, 123 runs (159 atoms): 126 to 4,817 s each on 16 vCPUs (AMD EPYC, Intel Xeon).", "HSE06 single point, 4 runs (159 atoms): 655 to 1,001 s each on 16 vCPUs (Intel Xeon)."]}